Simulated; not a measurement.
{"formula": "RbCdRhCl6", "space_group": "P312", "property": "orbital make-up of the electronic states", "method": {"name": "r²SCAN+rVV10, with Löwdin's projections of the states", "program": "our DFT code", "known_error": "In our tests on 61 crystals, our DFT code and VASP agreed within 0.05 eV on a centre and 1 point on a share nine times in ten, but another choice of orbitals often changes a share by 10 to 60% of itself, and typically moves a centre by 0.1 eV, or by 0.3 for an early metal's d and 0.7 for a metal's p."}, "notes": ["Our DFT code projects the states on free atoms' orbitals, made orthogonal by Löwdin's method, and our own script averages over energy, so counts and shares are approximate.", "A shell's centre is the mean energy of the middle 80% of its filled states, over all its element's atoms, and its marks are the means around their 10% and 90% points. Its count includes its share of the bonds, so a formally empty shell has one too.", "In our tests against measurement (in arXiv:1505.05245 and arXiv:2007.11150), r²SCAN put the d states of Zn and Cd 1.6 to 3.2 eV too high.", "Energies are from the valence-band top, and states are counted down to −12 eV, or −17 for Rb 4p, Cd 4d and Cl 3p. A shell may have gaps between its marks, so its centre is a mean and needn't be a level. Weight in a distant band can pull a mark far out, and the centre too.", "The shares of the highest filled and the lowest empty state are means over any states that are degenerate with them. Those within 0.3 eV can differ, since a flatter band nearby can outweigh that state.", "The rest of the states lies in shells that aren't named, such as most elements' outer s, or in no orbital, as between the atoms. Most metals' empty p shells aren't projected on, so their neighbours' counts and shares take in part of that weight.", "These states are calculated without spin–orbit coupling, which would split Rb 4p.", "The remaining notes are on the crystal's structure and ground state.", "In our tests on compounds of Rh, Ir, Pd, Pt or Au with oxygen or a halogen, the gap in r²SCAN+rVV10 was typically 30 to 50% narrower than HSE06's, which may itself be too wide."], "structure": {"cell": {"a": 6.466, "c": 7.169}, "sites": [["Rb", "1a", 0, 0, 0], ["Cd", "1d", "1/3", "2/3", 0.5], ["Rh", "1f", "2/3", "1/3", 0.5], ["Cl", "6l", 0.3787, 0.0325, 0.6916]], "relaxed_in": "r²SCAN+rVV10", "starting_structure": "a calculated one from the Alexandria database"}, "values": {"filled_shells": {"Rb 4p": {"electrons_per_atom": 6.0, "centre_eV": -9.39, "lower_mark_eV": -9.4, "upper_mark_eV": -9.3}, "Cd 4d": {"electrons_per_atom": 10.0, "centre_eV": -7.13, "lower_mark_eV": -7.3, "upper_mark_eV": -6.5}, "Rh 4d": {"electrons_per_atom": 7.6, "centre_eV": -1.93, "lower_mark_eV": -4.3, "upper_mark_eV": -0.1}, "Cl 3p": {"electrons_per_atom": 5.5, "centre_eV": -2.39, "lower_mark_eV": -4.3, "upper_mark_eV": -0.8}}, "shares_within_0.3_eV_of_the_valence_band_top_percent": {"Rh 4d": 59, "Cl 3p": 39, "the rest": 2}, "shares_within_0.3_eV_of_the_conduction_band_bottom_percent": {"Rh 4d": 51, "Cl 3p": 42, "the rest": 7}, "shares_of_the_highest_filled_state_percent": {"Rh 4d": 58, "Cl 3p": 41, "the rest": 1}, "shares_of_the_lowest_empty_state_percent": {"Rh 4d": 52, "Cl 3p": 41, "the rest": 7}}, "ground_state": {"method": "r²SCAN+rVV10", "program": "our DFT code", "energy_above_hull_meV_per_atom": 37, "magnetic_order": "none"}, "notes_on_the_results": {"notes": ["The highest energy at which Rb 4p holds most of the states is −9.28 eV, and the next band begins 2.00 eV above that."]}, "run_times": {"this_property": ["Our DFT code, r²SCAN+rVV10 single point with density of states (9 atoms, 100 k-points, 800-point k-mesh for the density of states): 24 s on 16 vCPUs (Intel Xeon)."]}}